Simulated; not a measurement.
{"formula": "ErCu(TeO3)2Cl", "space_group": "P2_1/c", "property": "electric field gradients and quadrupole couplings", "method": {"name": "r²SCAN+U (U = 3 eV on Cu)", "program": "our DFT code", "known_error": "In our tests on 74 crystals, none a known magnet or with a U, 83 quadrupole couplings lay typically 10% from the measured ones, but small ones can be far off, and in four salts with nearly degenerate d orbitals Fe's Mössbauer splittings were mostly 1.6 to 3 times too large."}, "notes": ["The gradients are for atoms at rest. Vzz is the tensor's principal value of largest size. A coupling is the size of eQVzz/h, for the isotope's tabulated quadrupole moment Q (Stone, IAEA, INDC(NDS)-0833, 2021). A site's number counts its element's sites in the structure's order.", "Spin–orbit coupling is left out, which can move the gradients at and beside Te. In our tests it moved some heavy elements' by next to nothing, and Bi's in Bi₂Se₃ by over half.", "The gradients are those of the magnetic state, whose order, uneven filling of the orbitals or slight distortion can give a site a gradient or an asymmetry that the structure's symmetry forbids. Where it makes a site's atoms differ, the largest is given. An NQR line leaves out the hyperfine field of that order, which would split it.", "Any hyperfine field from the 4f moments of Er is left out.", "The remaining notes are on the crystal's structure and ground state.", "Er is calculated as trivalent, with its 4f electrons held in the core, so their moment and levels are left out. Its PAW file is pslibrary's, regenerated with an added f projector that was set by agreement with VASP.", "In our tests on ten oxides and oxychlorides of divalent Cu, the gap in r²SCAN with a U missed measured ones by 0.4 eV on average, and was from 1.0 too narrow to 0.4 too wide.", "The ground state leaves out spin–orbit coupling, which may narrow its gap.", "r²SCAN+U can choose the wrong magnetic order, or give one to a crystal that really has none."], "caution": "Some of these results are doubtful; see the notes after them.", "values": {"sites": {"Er": {"Vzz_1e21_V_per_m2": null}, "Cu": {"Vzz_1e21_V_per_m2": -14.1, "asymmetry": 0.14, "Vzz_axis": "at 81° to its shortest bond (to O)", "isotope": "63Cu", "quadrupole_coupling_size_MHz": 74.8, "highest_NQR_line_MHz": 37.5}, "Te1": {"Vzz_1e21_V_per_m2": -46.7, "asymmetry": 0.18}, "Te2": {"Vzz_1e21_V_per_m2": -46.6, "asymmetry": 0.15}, "Cl": {"Vzz_1e21_V_per_m2": 2.71, "asymmetry": 0.95, "isotope": "35Cl", "quadrupole_coupling_size_MHz": 5.36, "highest_NQR_line_MHz": 3.06}, "O1": {"Vzz_1e21_V_per_m2": 10.8, "asymmetry": 0.58, "isotope": "17O", "quadrupole_coupling_size_MHz": 6.69, "highest_NQR_line_MHz": 1.9}, "O2": {"Vzz_1e21_V_per_m2": 9.5, "asymmetry": 0.22, "isotope": "17O", "quadrupole_coupling_size_MHz": 5.88, "highest_NQR_line_MHz": 1.75}, "O3": {"Vzz_1e21_V_per_m2": 11.0, "asymmetry": 0.25, "isotope": "17O", "quadrupole_coupling_size_MHz": 6.8, "highest_NQR_line_MHz": 2.02}, "O4": {"Vzz_1e21_V_per_m2": 10.5, "asymmetry": 0.14, "isotope": "17O", "quadrupole_coupling_size_MHz": 6.51, "highest_NQR_line_MHz": 1.95}, "O5": {"Vzz_1e21_V_per_m2": 10.3, "asymmetry": 0.59, "isotope": "17O", "quadrupole_coupling_size_MHz": 6.36, "highest_NQR_line_MHz": 1.8}, "O6": {"Vzz_1e21_V_per_m2": 9.44, "asymmetry": 0.42, "isotope": "17O", "quadrupole_coupling_size_MHz": 5.84, "highest_NQR_line_MHz": 1.7}}}, "structure": {"cell": {"a": 5.37, "b": 14.869, "c": 9.101, "beta": 98.68}, "sites": [["Er", "4e", 0.2454, 0.0867, 0.4744], ["Cu", "4e", 0.2296, 0.2239, 0.1738], ["Te", "4e", 0.2511, 0.6509, 0.7802], ["Te", "4e", 0.2719, 0.589, 0.2932], ["Cl", "4e", 0.2214, 0.106, 0.9526], ["O", "4e", 0.0025, 0.1739, 0.6025], ["O", "4e", 0.0259, 0.6773, 0.2216], ["O", "4e", 0.1252, 0.517, 0.1352], ["O", "4e", 0.3797, 0.5437, 0.8735], ["O", "4e", 0.4685, 0.1399, 0.2973], ["O", "4e", 0.487, 0.2118, 0.5945]], "relaxed_in": "r²SCAN+U (U = 3 eV on Cu)", "starting_structure": "a measured one from the Crystallography Open Database"}, "ground_state": {"method": "r²SCAN+U", "program": "our DFT code", "energy_above_hull_meV_per_atom": 0, "magnetic_order_without_4f_moments": "antiferromagnetic"}, "notes_on_the_results": {"notes": ["In 10²¹ V/m², Vzz comes out as −8.67 (asymmetry 0.70) at Er. That isn't given as a value, since the 4f electrons are frozen as a round shell, which leaves out their own gradient.", "Among the atoms of Cu, Vzz lies along 2 different directions.", "By Löwdin's projections, Cu's d orbitals hold 9.26 electrons, and dxy + dx²−y² − (dxz + dyz)/2 − dz² is −0.65, with z along the axis of Vzz. These counts move charge from anions to cations, so they compare only between sites with like neighbours, and to about 0.03 electron. A positive imbalance makes Vzz more positive, but uneven p orbitals, which aren't counted, often outweigh it.", "Where the asymmetry is near 1, Vzz's sign and axis say little.", "The remaining notes are on the crystal's structure and ground state.", "The electrons with a U may settle in several states, and this is the lowest that a search found in this cell."]}, "run_times": {"this_property": ["Our DFT code, r²SCAN+U single point with electric field gradients (88 atoms, 32 k-points, spin-polarised): 3.0 min on 32 vCPUs (AMD EPYC).", "Our DFT code, r²SCAN+U single point (88 atoms, 32 k-points, spin-polarised): 6.8 min on 32 vCPUs (Intel Xeon).", "Together these used 5.2 vCPU-hours."]}}